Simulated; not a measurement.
{"formula": "Sr3RhC4", "space_group": "C2/m", "property": "relaxed structure and formation energy", "method": {"name": "r²SCAN", "program": "dft", "known_error": "On alloys and other crystals with few anions or none in our tests, it missed measured formation enthalpies by 0.05 eV per atom and volumes by 1.5% on average. Its competing phases and elements may have used any of our builds. Put on one zero, their energies agreed within 0.13 meV per atom in nine of ten, but about one magnetic run in fifty ended in another state."}, "notes": ["The hull is built from a list of measured and predicted phases of these elements, in the same method. Most of those were relaxed by a learned potential and then loosely by DFT, which in a few left the potential's cell as it was.", "In our tests the cohesive energies of 22 transition metals missed by 0.4 eV per atom on average, and a compound carries its elements' errors in proportion.", "The states at the Fermi level are averaged over about 0.1 eV.", "A label such as Sr1 counts that element's sites, in the structure's order.", "Our list of phases has no other structure of this formula, so none was compared."], "values": {"formation_energy_eV_per_atom": -0.23, "energy_above_hull_meV_per_atom": 0, "cohesive_energy_eV_per_atom": 5.39, "band_gap_eV": 0.0, "states_at_fermi_level_per_eV_per_atom": 0.28, "unenhanced_sommerfeld_coefficient_mJ_per_K2_per_mol_of_atoms": 0.66, "density_g_per_cm3": 4.59, "volume_Å3_per_atom": 18.72, "magnetic_order": "none", "dimensions_of_bonding": 3, "is_polar": false, "nearest_neighbours_Å": {"C–C": 1.29, "Rh–C": 2.0, "Sr–C": 2.7}, "neighbours": {"Sr1": "4 C at 2.92 Å [SrC₄ square, angles 86 to 94°]", "Sr2": "7 C at 2.70 to 3.03 Å", "Rh": "2 C at 2.00 Å (180° apart)", "C1": "1 C at 1.29 Å and 5 Sr (1 at 2.70, 2 at 2.88 and 2 at 3.03 Å)", "C2": "1 C at 1.29 Å, 1 Rh at 2.00 Å (C–C–Rh 175°) and 4 Sr (2 at 2.82 and 2 at 2.92 Å)"}, "shortest_distances_of_other_pairs_Å": {"Sr–Rh": 2.95, "Sr–Sr": 3.4, "Rh–Rh": 3.97}, "lowest_mixture_of_other_formulas": [{"formula": "Sr2C3", "space_group": "C2/m", "share_of_atoms": 0.493, "formation_energy_eV_per_atom": -0.172, "structure_is_from": "our own calculations"}, {"formula": "Sr4Rh3C5", "space_group": "C2/m", "share_of_atoms": 0.49, "formation_energy_eV_per_atom": -0.253, "structure_is_from": "OQMD"}, {"formula": "Sr6Rh", "space_group": "Pnma", "share_of_atoms": 0.017, "formation_energy_eV_per_atom": -0.149, "structure_is_from": "Alexandria"}], "energy_above_that_mixture_meV_per_atom": -18}, "structure": {"cell": {"a": 17.401, "b": 3.968, "c": 4.37, "beta": 96.85}, "sites": [["Sr", "2a", 0, 0, 0], ["Sr", "4i", 0.1739, 0, 0.7208], ["Rh", "2d", 0, 0.5, 0.5], ["C", "4i", 0.3301, 0, 0.7577], ["C", "4i", 0.3985, 0, 0.6713]], "relaxed_in": "r²SCAN", "before_relaxation": {"source": "a calculated one from the Alexandria database", "space_group": "C2/m", "cell": {"a": 17.53, "b": 4.002, "c": 4.39, "beta": 96.89}, "sites": [["Sr", "2a", 0, 0, 0], ["Sr", "4i", 0.1747, 0, 0.7188], ["Rh", "2d", 0, 0.5, 0.5], ["C", "4i", 0.3295, 0, 0.7545], ["C", "4i", 0.3982, 0, 0.6703]]}}, "notes_on_the_results": {"notes": ["DFT reaches this structure both by itself and after a learned potential has taken the relaxation's first steps. No distortion of lower symmetry was looked for, except any that an order of spins or orbitals brings, so the crystal may be unstable against one.", "Through its 4 C, Sr1 shares edges with 4 Sr, and corners with 4 Sr (Sr–C–Sr 168°). Through its 7 C, Sr2 shares faces with 2 Sr, edges with 7 Sr, and corners with 6 Sr. That count leaves out Rh.", "The formation energy is relative to fcc Sr (ferromagnetic in r²SCAN, unlike the real metal; the moments lower that metal by about 8 meV per Sr atom), fcc Rh and graphite.", "No moments survive from a start with parallel spins."]}, "run_times": {"relaxation_and_ground_state": ["The learned potential PET-MAD, first guess at the structure, which DFT may not use (8 atoms): 10 s on 4 vCPUs (AMD EPYC).", "r²SCAN single point, 4 runs (8 atoms): from 8 s (60 k-points, spin-polarised) to 13 s (216 k-points, spin-polarised, light settings) on 4 vCPUs (AMD EPYC), summing to 38 s.", "r²SCAN single point (8 atoms, 630 k-points): 6 s on 16 vCPUs (AMD EPYC).", "r²SCAN relaxation (8 atoms, 280 k-points, 12 steps): 21 s on 16 vCPUs (AMD EPYC).", "r²SCAN relaxation (8 atoms, 100 k-points, 4 steps): 10 s on 4 vCPUs (AMD EPYC).", "r²SCAN single point with band energies (8 atoms, 320 k-points, bands at 453 k-points): 9 s on 16 vCPUs (AMD EPYC).", "Together these used 13 vCPU-minutes."]}}